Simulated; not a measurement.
{"formula": "Ag2Nb(S2)(P2S6)", "space_group": "Pnma", "property": "relaxed structure and ground state", "method": {"name": "vdW-DF2", "program": "VASP 6.6.1", "in_general": "The crystal is relaxed with density functional theory in VASP, a plane-wave PAW code, using vdW-DF2, a nonlocal van der Waals functional, with spin. DFT starts from a learned potential's guess (PET-MAD or PET-OMat) where that lies near the starting structure, and from the starting structure too where the guess goes far. A few collinear magnetic orders are tried wherever a moment survives, and the relaxation keeps the starting symmetry unless such an order lowers it. All this is at 0 K, for perfectly ordered crystals, without zero-point energy, spin–orbit coupling or a Hubbard U. VASP gives the energies, forces and stresses, and our own optimiser moves the atoms and the cell, with the stress corrected for the finite cutoff."}, "values": {"volume_Å3_per_atom": 23.76, "density_g_per_cm3": 3.37, "formation_energy_eV_per_atom": -0.417, "band_gap_eV": 1.58, "least_direct_gap_eV": 1.63, "magnetic_order": "none"}, "structure": {"cell": {"a": 12.623, "b": 27.683, "c": 7.07}, "sites": [["Ag", "8d", 0.084, 0.054, -0.0069], ["Ag", "8d", 0.1561, 0.0415, 0.5301], ["Nb", "8d", 0.1386, 0.6968, 0.9801], ["P", "8d", 0.1123, 0.6088, 0.3215], ["P", "8d", 0.1641, 0.6092, 0.6398], ["S", "4c", 0.0285, 0.25, 0.0452], ["S", "4c", 0.1941, 0.25, 0.5088], ["S", "4c", 0.2897, 0.25, 0.7469], ["S", "4c", 0.4336, 0.25, 0.2154], ["S", "8d", 0.013, 0.6658, 0.2623], ["S", "8d", 0.0284, 0.6232, 0.7923], ["S", "8d", 0.0381, 0.541, 0.2924], ["S", "8d", 0.2436, 0.5423, 0.6825], ["S", "8d", 0.2364, 0.1662, 0.196], ["S", "8d", 0.2475, 0.6228, 0.1649]], "relaxed_in": "vdW-DF2", "starting_structure": "a measured one from the Crystallography Open Database", "before_relaxation": {"space_group": "Pnma", "cell": {"a": 12.219, "b": 26.372, "c": 6.752}, "sites": [["Ag", "8d", 0.0848, 0.0546, 0.0133], ["Ag", "8d", 0.1493, 0.0437, 0.5078], ["Nb", "8d", 0.1325, 0.6956, 0.9667], ["P", "8d", 0.1068, 0.6064, 0.3074], ["P", "8d", 0.1576, 0.6071, 0.6257], ["S", "4c", 0.0351, 0.25, 0.0604], ["S", "4c", 0.2002, 0.25, 0.4996], ["S", "4c", 0.2977, 0.25, 0.7404], ["S", "4c", 0.4388, 0.25, 0.1957], ["S", "8d", 0.005, 0.6645, 0.251], ["S", "8d", 0.0188, 0.6228, 0.7765], ["S", "8d", 0.0309, 0.5375, 0.2804], ["S", "8d", 0.2346, 0.5393, 0.6737], ["S", "8d", 0.2417, 0.1659, 0.1764], ["S", "8d", 0.2434, 0.6213, 0.1479]]}}, "measured": ["The calculation began from the structure of COD 1509676 (Wu and Bensch, Journal of Solid State Chemistry, 2008, doi:10.1016/j.jssc.2008.11.017)."], "notes_on_the_results": {"notes": ["Relaxed Ag₂Nb(S₂)(P₂S₆): space group Pnma, 104 atoms in the primitive cell, 23.76 Å³ per atom, 3.37 g/cm³", "Neighbours: Ag1 has 3 S (2 at 2.57 and 1 at 2.83 Å) and 1 Ag at 3.42 Å [AgS₃, flat, with angles of 102, 103 and 154°]. Ag2 has 5 S (4 at 2.73 to 2.79 and 1 at 3.20 Å) and 1 Ag at 3.42 Å. Nb has 8 S at 2.55 to 2.80 Å and 1 Nb at 2.95 Å. P1 and P2 have 3 S at 2.06 to 2.13 Å and 1 P at 2.34 Å. S1, S2, S3 and S4 have 1 S at 2.07 Å and 2 Nb at 2.55 to 2.58 Å. S5 and S9 have 1 P at 2.06 Å and 1 Nb at 2.69 Å (P–S–Nb 92°). S6 and S10 have 1 P at 2.06 to 2.07 Å, 1 Nb at 2.79 to 2.80 Å and 1 Ag at 2.73 to 2.83 Å. S7 has 1 P at 2.11 Å and 3 Ag (1 at 2.57, 1 at 2.75 and 1 at 3.20 Å). S8 has 1 P at 2.13 Å and 3 Ag (1 at 2.57, 1 at 2.76 and 1 at 2.79 Å).", "DFT ends in this structure both from the starting structure and from a learned potential's guess.", "Formation energy: −0.417 eV per atom, from fcc Ag (space group Fm-3m), bcc Nb (space group Im-3m), black P (space group Cmce; measured enthalpies usually start from red P or else from white P, which lies higher) and orthorhombic S₈ (space group Fddd).", "Magnetism: no moments survive from a start with parallel spins.", "Band gap (vdW-DF2): 1.58 eV, indirect, from Γ to a point near k = (0.2, 0, 0.18). At their nearest, the two edges' k-points lie 0.19 Å⁻¹ apart. The least direct gap is 1.63 eV, at a point near k = (0.17, 0, 0.11). Here k is in the reciprocal axes of the conventional cell."]}, "run_times": {"this_calculation": ["The learned potential PET-MAD, first guess at the structure, which DFT may not use (104 atoms): 31 s on 4 vCPUs (AMD EPYC).", "VASP, vdW-DF2 single point, 3 runs (104 atoms): from 36 min (4 k-points, spin-polarised, light settings) to 1.8 h (12 k-points) on 32 vCPUs, summing to 3.1 h.", "The learned potential PET-OMat, finite-difference Hessian to precondition DFT's relaxation, 2 runs (104 atoms): 26 to 32 s each on 4 vCPUs (AMD EPYC).", "VASP, vdW-DF2 relaxation, 2 runs (104 atoms, 4 k-points): 5.8 h (10 steps) and 8.5 h (9 steps) on 32 vCPUs.", "VASP, vdW-DF2 single point with band energies (104 atoms, 6 k-points, bands at 48 k-points): 3.4 h on 32 vCPUs (AMD EPYC).", "Together these used 666 vCPU-hours."]}}